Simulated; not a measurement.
{"formula": "MgCrO3", "space_group": "Pnma", "property": "effective masses", "method": {"name": "r²SCAN+U without spin–orbit coupling or phonons, as the bare bands' conductivity masses, averaged over each edge's carriers at 300 K", "program": "The DFT code and BoltzTraP2 26.3.1"}, "notes": ["A carrier's mass is the harmonic mean over directions.", "The distance to the next band is the least at one k-point, among the states within 0.1 eV of the edge.", "A density-of-states mass is that of one band with both spins which would hold as many carriers.", "The moments are held in their order, which a real crystal may have lost at 300 K. Another order, even of nearly the same energy, can halve or double a heavy mass.", "These masses can depend strongly on the U, and with the same U two codes differed by a quarter in one of our tests. Real carriers in such a crystal may hop as small polarons, which are left out.", "Coordinates of k are in the reciprocal axes of the conventional cell.", "The remaining notes are on the crystal's structure and ground state.", "r²SCAN+U can choose the wrong magnetic order, or give one to a crystal that really has none."], "caution": "Some of these results are doubtful; see the notes after them.", "structure": {"cell": {"a": 5.127, "b": 7.286, "c": 4.963}, "sites": [["Mg", "4c", 0.0583, 0.25, 0.4915], ["Cr", "4a", 0, 0, 0], ["O", "4c", 0.4444, 0.25, 0.6218], ["O", "8d", 0.1906, 0.5637, 0.6789]], "relaxed_in": "r²SCAN+U (U = 1 eV on Cr)", "starting_structure": "a calculated one from the Materials Project"}, "values": {"electron_mass_mₑ": 3.2, "electron_masses_by_direction_mₑ": {"along a": 1.8, "along c": 3.5, "along b": 9.7}, "electron_density_of_states_mass_mₑ": 5.4, "effective_density_of_conduction_states_at_300_K_per_cm3": 3.1e+20, "conduction_bottom_at": "zone-boundary point k = (0, 0.5, 0.5)", "distance_to_the_next_conduction_band_of_its_spin_eV": 0.0, "distance_to_the_conduction_bottom_of_the_other_spin_eV": 1.43, "hole_mass_mₑ": 3.3, "hole_masses_by_direction_mₑ": {"along b": 2.5, "along a": 3.9, "along c": 3.9}, "hole_density_of_states_mass_mₑ": 9.3, "effective_density_of_valence_states_at_300_K_per_cm3": 7.1e+20, "valence_top_at": "near k = (0.14, 0.28, 0.43)", "distance_to_the_next_valence_band_of_its_spin_eV": 0.0, "distance_to_the_valence_top_of_the_other_spin_eV": 0.95}, "ground_state": {"method": "r²SCAN+U", "program": "dft", "energy_above_hull_meV_per_atom": 118, "magnetic_order": "ferromagnetic"}, "notes_on_the_results": {"notes": ["Two bands of one spin meet at the conduction bottom, to within 5 meV.", "HSE06 puts the conduction bottom at Γ, so the electrons' masses may differ from these.", "HSE06 puts the valence top at zone-boundary point k = (0, 0, 0.5), so the holes' masses may differ from these.", "The gap of these bands, 0.35 eV, is well under HSE06's, 1.67, but HSE06 can overstate the gaps of such compounds, so either may be the nearer.", "The real crystal may be a metal, without these band edges.", "The remaining notes are on the crystal's structure and ground state.", "Another structure of this formula, one built by analogy with a form of MgMnO₃, in space group P-1, lies 49 meV per atom below the crystal.", "In our tests on oxides of tetravalent or pentavalent Cr, so narrow a gap in r²SCAN with a U was typically a quarter of HSE06's. So it may be several times too narrow, though the only one that we could set against measurement was too wide."], "on_the_method": {"known_error": "We have no test on magnets or on bands as narrow as its electrons' and holes', whose masses depend strongly on the functional and the U, and whose real carriers often hop as small polarons."}}, "run_times": {"this_property": ["r²SCAN+U single point with band energies, 7 runs (20 atoms, 240 k-points, spin-polarised): from 14 s (bands at 60 k-points) to 35 s (bands at 320 k-points) on 16 vCPUs, summing to 2.8 min.", "BoltzTraP2, band interpolation and Boltzmann transport (20 atoms, 12 bands, 638 irreducible k-points): 32 s on 4 vCPUs (Intel Xeon).", "Together these used 47 vCPU-minutes."]}}